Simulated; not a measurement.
{"material": "amorphous SiO₂/largely crystalline HfO₂ with an oxide layer of 75% Eu and 25% Rb", "family": "dipole layers between amorphous silica and largely crystalline hafnia", "design": {"dopant": "Rb", "codopant": "Eu", "share": 75}, "added_cations_1e14_per_cm2": {"Eu": 5.44, "Rb": 1.81}, "method": "Learned potentials made this structure. NEP89 quenched the two films, and PET-MAD relaxed them, and then, with every mass set to 25 u, melted the middle of the stack at 5000 K, held it at 3200 K for 4.5 ps, cooled it to 1400 K in 9 ps and then to 100 K, and relaxed it. r²SCAN in VASP at 420 eV (PAW, Γ point, dipole correction) then relaxed it for up to 12 steps, towards 0.12 eV/Å. Atoms tagged 0 stayed where the potentials put them, and those tagged 2 moved as one body. A threshold shift is the vacuum step of a blank, which is the same stack with a layer of HfO₂, less this stack's. The learned potential is poor for open 4f shells, so it melted Y in place of Eu, and only the DFT relaxation tells the two apart. There Eu is trivalent, with its 4f electrons held in the core, so their levels are left out of the gap. Our DFT code has no PAW file of Eu, Gd or Yb with 4f in the core, so VASP calculated these cells. The undoped ones are our DFT code's.", "check_against_measurements": "This method missed its check: for six elements, differences between mean shifts were 0.32 V off, where 0.25 was allowed and predicting no change gives 0.44. That supports a large change's direction, and not its size. The other quantities are unchecked. No measured shift was compared for Eu. No measured shift was compared for Rb.", "limits": "There is no silicon channel, gate metal or fixed charge, and the layer was put at the interface by hand. The potentials have no explicit long-range electrostatics. PET-MAD's energies favour large dipoles more than r²SCAN's do, so it probably exaggerates differences between layers. The slab's free faces can set its gap. The melt's height is fixed by an assumed volume for each oxide, which the added thickness mostly repeats.", "note": "This is one small glass. Its step scatters from glass to glass by 0.6 to 1.2 V, depending on the layer, so only the mean of many is a prediction. A state's shares are of its weight inside VASP's PAW spheres, and another division would give other shares.", "zero_of_the_shifts": "The blank only adds HfO₂ to HfO₂, which should shift nothing, yet its vacuum step lies 0.26 ± 0.05 V from that of the stack with no layer, for an unknown cause. So the zero of these shifts is unsure by about that much, and those from the blank were mostly more negative than the measured ones.", "threshold_shift_of_all_cells_V": {"mean": -0.809, "standard_error": 0.083, "cells": 127, "mean_from_the_stack_with_no_layer": -0.547}, "r2SCAN": {"vacuum_step_hafnia_less_silica_eV": -1.531, "slab_gap_eV": 3.771, "highest_filled_state_shares": {"O": 0.9, "Si": 0.0, "Hf": 0.05, "Rb": 0.0, "Eu": 0.05}, "lowest_empty_state_shares": {"O": 0.15, "Si": 0.0, "Hf": 0.84, "Rb": 0.0, "Eu": 0.01}, "threshold_shift_V": 0.563, "largest_force_left_eV_per_angstrom": 0.542, "dopants": {"Eu": {"effective_coordination_number": 5.2, "oxygen_bond_angstrom": 2.309, "share_of_its_oxygens_on_Si": 0.22, "share_of_its_oxygens_on_Hf": 0.78}, "Rb": {"effective_coordination_number": 5.98, "oxygen_bond_angstrom": 3.019, "share_of_its_oxygens_on_Si": 0.73, "share_of_its_oxygens_on_Hf": 0.45}}, "Si_O_Si_bridges": 44, "oxygens_on_one_Si": 8, "O_O_bonds": 0}, "structure_from_the_learned_potentials": {"cell_angstrom": [10.5, 10.5, 30.0], "elements": "O O O Si O O Si O O Si Si Si O O Si Si O Si O Si O Si Si Si O O Si O Si O O O Si Si O O Si O O Si O O Si O O O O O O O O O O Si O Si Si O O Si O O O O O O O O Si O O O O Hf Hf O O O O O O O O Hf Hf O O Hf O O O Hf O O O O Hf Hf O O O O Hf O Hf O O O Hf O Hf Hf O O O O O Hf Hf Hf O O O Hf Hf O O Hf O Hf O O O Hf O Hf O O O O Hf O Hf O O O O Rb O O O Eu Eu Rb O O O Eu Eu Eu Eu O", "tags": "011011110011110001000010000011011101011110111101000011001110011110001010212112212221211212111111112222111222212212111221122122111222221121122211111111111111111111", "positions_angstrom": [[9.99, 1.163, 5.632], [6.889, 1.071, 11.289], [4.108, 5.645, 12.988], [6.334, 0.602, 7.422], [10.184, 8.071, 9.566], [7.447, 5.349, 12.657], [8.133, 4.015, 12.1], [0.455, 9.118, 11.699], [8.33, 4.993, 8.125], [7.31, 4.896, 9.389], [0.001, 1.716, 9.526], [4.206, 8.597, 10.087], [8.405, 9.564, 10.727], [0.58, 2.772, 10.621], [10.016, 8.405, 8.013], [2.273, 7.023, 7.242], [2.165, 5.665, 6.344], [7.391, 6.709, 11.785], [5.89, 4.426, 8.708], [10.462, 2.546, 6.422], [2.137, 4.033, 8.414], [7.879, 7.685, 6.199], [3.32, 4.388, 12.336], [8.198, 4.75, 6.508], [9.816, 9.944, 7.512], [5.176, 10.099, 6.87], [4.969, 8.501, 7.092], [7.59, 0.715, 6.404], [3.535, 2.598, 14.725], [7.164, 6.306, 10.211], [8.616, 7.689, 7.637], [6.138, 0.678, 13.769], [0.583, 4.15, 11.451], [9.606, 8.55, 10.985], [2.608, 6.528, 8.767], [7.799, 3.837, 10.515], [9.007, 10.452, 6.187], [1.701, 4.36, 12.621], [3.382, 4.5, 10.693], [7.773, 0.405, 10.127], [2.354, 0.322, 12.015], [3.49, 7.952, 6.648], [4.539, 7.167, 12.509], [8.883, 7.408, 11.908], [8.952, 1.454, 9.846], [6.052, 6.358, 16.795], [8.546, 9.016, 5.435], [9.717, 4.293, 12.266], [6.987, 0.029, 8.787], [0.841, 7.789, 7.292], [8.214, 6.169, 5.665], [1.482, 3.083, 6.061], [8.566, 0.412, 13.481], [7.333, 1.236, 12.834], [6.249, 7.796, 6.354], [5.566, 3.624, 7.31], [2.34, 5.149, 9.58], [6.172, 7.482, 12.497], [0.851, 0.376, 9.749], [2.477, 4.132, 6.829], [10.492, 2.224, 8.004], [7.637, 2.818, 13.014], [4.941, 9.679, 10.986], [2.63, 9.083, 9.925], [4.103, 7.194, 10.943], [5.664, 2.043, 7.622], [4.088, 3.887, 6.681], [4.992, 8.235, 8.681], [1.653, 9.994, 10.859], [6.736, 4.058, 6.261], [0.921, 5.334, 10.385], [9.41, 3.754, 6.078], [3.568, 0.383, 22.551], [8.812, 0.429, 20.5], [2.156, 5.64, 23.036], [1.453, 8.68, 16.226], [2.386, 8.865, 20.802], [8.776, 2.142, 24.515], [8.778, 9.137, 24.516], [1.445, 0.259, 18.633], [1.04, 0.391, 22.75], [6.292, 3.892, 22.751], [0.718, 9.141, 24.562], [7.607, 10.431, 15.273], [10.072, 0.39, 24.143], [10.13, 1.918, 20.721], [2.964, 5.418, 16.552], [2.156, 9.14, 23.036], [3.826, 8.252, 13.431], [8.777, 5.642, 24.518], [4.614, 5.224, 19.674], [3.085, 3.778, 20.081], [4.33, 0.211, 18.7], [10.003, 9.146, 20.266], [3.09, 3.264, 18.14], [9.168, 9.629, 16.035], [3.997, 7.065, 20.316], [8.356, 2.467, 17.719], [8.82, 7.385, 22.558], [3.526, 9.138, 24.509], [8.82, 0.386, 22.559], [0.718, 2.141, 24.563], [2.087, 7.14, 17.126], [7.152, 5.539, 20.966], [1.502, 3.948, 16.965], [6.292, 0.393, 22.75], [3.567, 3.887, 22.552], [1.039, 3.89, 22.748], [4.82, 7.39, 24.137], [2.254, 5.861, 20.885], [7.408, 9.141, 23.043], [2.154, 2.141, 23.035], [7.54, 9.323, 20.977], [5.966, 2.14, 24.564], [3.605, 7.6, 18.441], [6.01, 9.742, 16.298], [8.805, 0.701, 18.502], [4.819, 0.389, 24.136], [10.072, 3.89, 24.142], [2.824, 0.32, 19.921], [7.435, 2.05, 20.906], [1.041, 7.39, 22.749], [6.293, 7.392, 22.752], [6.423, 3.678, 20.204], [4.82, 3.89, 24.137], [5.966, 5.64, 24.565], [0.895, 4.24, 19.18], [10.087, 3.813, 20.645], [4.75, 2.742, 20.374], [7.406, 2.141, 23.042], [3.525, 2.138, 24.506], [3.527, 5.642, 24.507], [0.72, 5.639, 24.562], [10.072, 7.389, 24.142], [3.814, 3.052, 13.146], [0.653, 7.583, 20.547], [3.569, 7.386, 22.551], [7.344, 1.63, 16.221], [8.605, 3.927, 19.302], [8.817, 3.889, 22.559], [7.407, 5.641, 23.044], [5.966, 9.142, 24.564], [7.822, 7.399, 20.424], [8.166, 7.473, 18.495], [2.054, 3.039, 15.281], [9.917, 3.403, 16.98], [0.543, 5.777, 16.619], [0.76, 6.992, 13.79], [4.715, 3.138, 15.703], [2.266, 2.101, 20.885], [9.754, 6.132, 20.423], [5.913, 8.125, 17.766], [4.999, 1.158, 16.861], [0.72, 0.528, 14.301], [0.704, 7.444, 18.578], [5.819, 7.7, 19.979], [6.43, 3.2, 18.197], [9.55, 5.723, 18.143], [4.246, 10.32, 12.938], [4.904, 4.697, 17.215], [10.441, 9.518, 17.751], [3.638, 0.986, 14.922]]}, "structure_after_r2SCAN": {"cell_angstrom": [10.5, 10.5, 30.0], "elements": "O O O Si O O Si O O Si Si Si O O Si Si O Si O Si O Si Si Si O O Si O Si O O O Si Si O O Si O O Si O O Si O O O O O O O O O O Si O Si Si O O Si O O O O O O O O Si O O O O Hf Hf O O O O O O O O Hf Hf O O Hf O O O Hf O O O O Hf Hf O O O O Hf O Hf O O O Hf O Hf Hf O O O O O Hf Hf Hf O O O Hf Hf O O Hf O Hf O O O Hf O Hf O O O O Hf O Hf O O O O Rb O O O Eu Eu Rb O O O Eu Eu Eu Eu O", "tags": "011011110011110001000010000011011101011110111101000011001110011110001010212112212221211212111111112222111222212212111221122122111222221121122211111111111111111111", "positions_angstrom": [[9.99, 1.163, 5.632], [6.904, 1.054, 11.288], [4.192, 5.567, 12.95], [6.334, 0.602, 7.422], [10.2, 8.061, 9.563], [7.5, 5.334, 12.661], [8.189, 4.007, 12.088], [0.46, 9.16, 11.673], [8.33, 4.993, 8.125], [7.31, 4.896, 9.389], [0.028, 1.699, 9.516], [4.237, 8.571, 10.098], [8.383, 9.512, 10.693], [0.6, 2.758, 10.608], [10.016, 8.405, 8.013], [2.273, 7.023, 7.242], [2.165, 5.665, 6.344], [7.441, 6.694, 11.79], [5.89, 4.426, 8.708], [10.462, 2.546, 6.422], [2.137, 4.033, 8.414], [7.879, 7.685, 6.199], [3.404, 4.307, 12.296], [8.198, 4.75, 6.508], [9.816, 9.944, 7.512], [5.176, 10.099, 6.87], [4.969, 8.501, 7.092], [7.59, 0.715, 6.404], [3.83, 2.616, 14.704], [7.18, 6.303, 10.22], [8.616, 7.689, 7.637], [6.32, 0.609, 13.816], [0.643, 4.122, 11.457], [9.622, 8.551, 10.978], [2.608, 6.528, 8.767], [7.833, 3.84, 10.507], [9.007, 10.452, 6.187], [1.791, 4.236, 12.607], [3.437, 4.474, 10.657], [7.782, 0.381, 10.122], [2.415, 0.3, 12.025], [3.49, 7.952, 6.648], [4.59, 7.102, 12.499], [8.926, 7.401, 11.916], [8.993, 1.402, 9.87], [7.27, 5.948, 17.051], [8.546, 9.016, 5.435], [9.775, 4.273, 12.268], [6.987, 0.029, 8.787], [0.841, 7.789, 7.292], [8.214, 6.169, 5.665], [1.482, 3.083, 6.061], [8.733, 0.399, 13.317], [7.427, 1.218, 12.807], [6.249, 7.796, 6.354], [5.566, 3.624, 7.31], [2.375, 5.142, 9.578], [6.217, 7.452, 12.516], [0.926, 0.385, 9.724], [2.477, 4.132, 6.829], [10.492, 2.224, 8.004], [7.708, 2.797, 12.994], [5.002, 9.633, 10.995], [2.661, 9.052, 9.962], [4.146, 7.157, 10.938], [5.664, 2.043, 7.622], [4.088, 3.887, 6.681], [4.992, 8.235, 8.681], [1.688, 9.999, 10.858], [6.736, 4.058, 6.261], [0.977, 5.331, 10.421], [9.41, 3.754, 6.078], [4.032, 0.421, 22.418], [9.342, 0.448, 20.389], [2.619, 5.678, 22.903], [1.854, 8.722, 16.105], [2.861, 8.875, 20.668], [9.24, 2.179, 24.382], [9.242, 9.175, 24.383], [1.699, 0.275, 18.631], [1.504, 0.428, 22.617], [6.755, 3.929, 22.618], [1.182, 9.179, 24.429], [7.935, 10.347, 15.159], [10.536, 0.427, 24.01], [10.561, 1.991, 20.626], [3.404, 5.45, 16.436], [2.62, 9.178, 22.903], [3.872, 8.154, 13.462], [9.241, 5.679, 24.385], [5.098, 5.256, 19.577], [3.558, 3.814, 19.985], [4.611, 0.229, 18.633], [10.444, 9.109, 20.273], [3.595, 3.331, 18.032], [9.431, 9.348, 15.813], [4.507, 7.11, 20.134], [8.762, 2.426, 17.587], [9.283, 7.422, 22.425], [3.99, 9.176, 24.376], [9.284, 0.423, 22.426], [1.182, 2.179, 24.43], [2.535, 7.191, 16.984], [7.67, 5.586, 20.837], [1.877, 4.04, 16.982], [6.756, 0.43, 22.617], [4.031, 3.925, 22.419], [1.503, 3.928, 22.615], [5.284, 7.428, 24.004], [2.736, 5.913, 20.744], [7.872, 9.179, 22.91], [2.618, 2.179, 22.902], [7.991, 9.385, 20.874], [6.43, 2.178, 24.431], [4.214, 7.514, 18.206], [6.393, 9.661, 16.224], [9.192, 0.69, 18.398], [5.283, 0.427, 24.003], [10.536, 3.927, 24.009], [3.14, 0.342, 19.85], [7.91, 2.09, 20.8], [1.505, 7.427, 22.616], [6.757, 7.429, 22.619], [6.897, 3.696, 20.096], [5.284, 3.928, 24.004], [6.43, 5.678, 24.432], [1.414, 4.171, 19.119], [10.485, 3.888, 20.464], [5.224, 2.803, 20.292], [7.87, 2.179, 22.909], [3.989, 2.176, 24.373], [3.99, 5.679, 24.374], [1.183, 5.677, 24.429], [10.536, 7.427, 24.008], [3.972, 2.978, 13.073], [1.144, 7.555, 20.416], [4.033, 7.424, 22.418], [7.836, 1.556, 16.079], [9.009, 3.924, 19.118], [9.281, 3.926, 22.426], [7.871, 5.679, 22.911], [6.43, 9.18, 24.43], [8.381, 7.485, 20.357], [8.778, 7.837, 18.437], [2.403, 3.133, 15.292], [10.332, 3.373, 16.854], [0.933, 5.842, 16.617], [0.953, 7.244, 13.787], [5.118, 3.15, 15.544], [2.728, 2.15, 20.783], [10.196, 6.156, 20.198], [6.6, 7.963, 17.615], [5.375, 1.138, 16.817], [0.801, 1.068, 14.145], [1.32, 7.566, 18.499], [6.354, 7.696, 19.833], [6.825, 3.056, 18.095], [9.534, 5.76, 17.774], [4.335, 10.273, 12.999], [5.379, 4.675, 17.11], [10.744, 9.447, 17.625], [3.861, 1.011, 14.97]]}, "run_times": ["melt and quench of 2 cells with the learned potential PET-MAD, 64 runs (162 atoms): 2,958 to 5,435 s each on 4 vCPUs (AMD EPYC, Intel Xeon).", "r²SCAN relaxation in VASP, 127 runs (162 atoms): 1,085 to 6,194 s each on 16 vCPUs (AMD EPYC, Intel Xeon).", "HSE06 single point in VASP, 4 runs (162 atoms): 1,265 to 1,934 s each on 16 vCPUs (AMD EPYC, Intel Xeon)."]}